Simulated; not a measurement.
{"molecule": "ReCl3", "what": "The cross section and rate for the ionisation of rhenium trichloride by electrons, with its polarisability, in the gas", "formula": "Cl3Re", "about": "Each species is calculated as one molecule in vacuum, in its lowest form found. Molecules are chosen to fill series, and some have never been made.", "series": ["The ions of MCl3, in the gas", "The ions of ReX3, in the gas", "The ions of ReOₙCl3, in the gas", "The ions of ReClₙ, in the gas"], "method": {"structure": "The lowest form found of the neutral, a quintet, from starts that the learned potential OrbMol-v2 proposed. It was relaxed in ωB97X-D3(BJ), in PySCF.", "cross_section": "The binary-encounter-Bethe (BEB) model of Kim and Rudd (Phys. Rev. A 50, 3954), a formula with no fitted constant, on the binding and kinetic energies of Hartree–Fock orbitals from PySCF 2.15.1. Those are in def2-TZVP. The level with the largest share (91%) of the orbital that ωB97X-D3(BJ)'s ion lacks is moved to ωB97M-V's vertical ionisation energy, as is any that lies above that, and the others keep Hartree–Fock's energies, which are often too deep. The rates depend strongly on those levels, so they're rougher than the peak. It's the total over all the ions that a collision gives, but leaves out excitation followed by autoionisation. Orbitals of like energies are listed together. Atoms beyond Ne have that basis uncontracted, and SBKJC core potentials, after Huo and Kim (Chem. Phys. Lett. 319, 576). Ionisation from those cores is left out.", "on_G₀W₀'s_levels": "The same sum, on ωB97X-D3(BJ)'s orbitals in that basis, with their binding energies from PySCF's G₀W₀ (density-fitted, by analytic continuation), and with no level moved. Each estimates a band of the photoelectron spectrum, without spin–orbit coupling, though beyond about 20 eV a real band often breaks up into satellites. Levels that DFT puts deeper than 40 eV only keep DFT's energies, and are marked so. A level's make-up is Löwdin's, in the free atoms' orbitals. Each spin has levels of its own, which only roughly stand for the ion's multiplets.", "dipole_and_polarisability": "ωB97M-V without its VV10 term, in PySCF, with all electrons in x2c-TZVPPall and diffuse functions. The polarisability is the electronic part alone, from the dipole in small static fields."}, "checks_against_measurements": ["On 1 measured peak cross section of a transition metal's compound, BEB on Hartree–Fock's levels is off by 0.30 Å² (2.0%), but that is too few to judge. BEB on G₀W₀'s levels is off by 9.7%.", "The rates, and the cross sections away from the peak, aren't checked.", "On 23 measured first photoelectron bands of transition metals' compounds (mostly closed shells), G₀W₀ is off by a mean of 0.25 eV (2.6%) and at most 0.7 eV, which passes the limit of 5% that was set beforehand. Their deeper levels aren't checked.", "On 16 measured polarisabilities (of hydrides, halides, three metallocenes and OsO4), ωB97M-V is off by a mean of 0.31 Å³ (3.6%), which passes the limit of 6% that was set beforehand, as do its trends. It had no case like this one, so this counts as unchecked."], "vertical_ionisation_energy_eV": {"ωB97M-V": 8.99, "PBE0-D3(BJ)": 8.85, "r²SCAN-D4": 8.66, "B2GP-PLYP-D3(BJ)": 8.75, "CCSD(T)": 8.87}, "Hartree–Fock_orbitals_[binding_eV,kinetic_eV,electrons]": [[10.6, 40.6, 1, "moved to the ionisation energy"], [11.5, 38.9, 1], [11.8, 35.3, 1], [12.2, 24.1, 1], [12.6, 24.7, 1], [13.0, 22.4, 2], [13.5, 22.4, 4], [13.5, 36.1, 1], [13.7, 22.2, 1], [13.9, 26.7, 1], [14.2, 26.5, 1], [14.8, 27.1, 1], [15.4, 29.4, 1], [15.7, 24.2, 1], [15.7, 41.6, 1], [16.1, 33.2, 1], [16.3, 38.3, 1], [17.2, 35.4, 1], [29.5, 15.9, 4], [30.1, 15.0, 2], [57.0, 54.6, 2], [57.8, 53.5, 1], [64.0, 52.8, 3], [100.9, 40.2, 1], [105.7, 39.1, 1]], "BEB_cross_section_Å²": {"10 eV": 0.0742, "12 eV": 0.251, "15 eV": 1.5, "20 eV": 4.85, "30 eV": 9.24, "50 eV": 12.8, "70 eV": 13.4, "100 eV": 13.0, "200 eV": 10.2, "500 eV": 5.98, "1000 eV": 3.61}, "its_peak": {"eV": 72, "Å²": 13.4}, "BEB_rate_coefficient_for_Maxwellian_electrons_m³_per_s": {"kT = 2 eV": {"value": 2.4e-16, "with_the_methods'_highest_and_lowest_ionisation_energies": [2.4e-16, 2.7e-16]}, "kT = 3 eV": {"value": 2.2e-15, "with_the_methods'_highest_and_lowest_ionisation_energies": [2.2e-15, 2.4e-15]}, "kT = 5 eV": {"value": 1.6e-14, "with_the_methods'_highest_and_lowest_ionisation_energies": [1.6e-14, 1.7e-14]}, "kT = 10 eV": {"value": 9.1e-14, "with_the_methods'_highest_and_lowest_ionisation_energies": [9.1e-14, 9.2e-14]}}, "on_G₀W₀'s_levels": {"G₀W₀_levels_[binding_eV,kinetic_eV,electrons,make-up]": [[8.9, 43.5, 1, "49% Cl 3p, 45% Re 5d"], [9.8, 44.2, 1, "50% Cl 3p, 49% Re 5d"], [10.2, 42.5, 1, "51% Cl 3p, 49% Re 5d"], [11.3, 41.5, 1, "74% Re 5d, 20% Re 6s"], [11.5, 24.5, 1, "99% Cl 3p"], [11.9, 25.0, 1, "99% Cl 3p"], [12.2, 22.9, 2, "93% Cl 3p"], [12.7, 23.0, 5, "95% Cl 3p"], [13.1, 25.4, 2, "88% Cl 3p"], [13.3, 33.0, 1, "50% Re 5d, 49% Cl 3p"], [13.8, 28.5, 1, "71% Cl 3p, 25% Re 5d"], [13.8, 31.5, 1, "50% Re 5d, 50% Cl 3p"], [14.3, 30.2, 2, "60% Cl 3p, 33% Re 5d"], [14.6, 24.9, 1, "76% Cl 3p"], [15.1, 28.9, 1, "63% Cl 3p, 27% Re 5d"], [25.0, 16.1, 4, "94% Cl 3s"], [25.4, 15.0, 2, "84% Cl 3s"], [53.0, 54.0, 3, "99% Re 5p", "DFT's"], [55.8, 53.3, 3, "99% Re 5p", "DFT's"], [91.6, 40.6, 1, "99% Re 5s", "DFT's"], [93.7, 40.2, 1, "99% Re 5s", "DFT's"]], "BEB_cross_section_Å²": {"10 eV": 0.088, "12 eV": 0.505, "15 eV": 2.57, "20 eV": 6.58, "30 eV": 11.5, "50 eV": 15.2, "70 eV": 15.8, "100 eV": 15.1, "200 eV": 11.7, "500 eV": 6.75, "1000 eV": 4.06}, "its_peak": {"eV": 68, "Å²": 15.8}, "BEB_rate_coefficient_for_Maxwellian_electrons_m³_per_s": {"kT = 2 eV": 4e-16, "kT = 3 eV": 3.4e-15, "kT = 5 eV": 2.3e-14, "kT = 10 eV": 1.2e-13}, "agreement": "Its first level, at 8.92 eV, is within 1% of ωB97M-V's vertical ionisation energy without its spin–orbit shift. Its peak is 17% above that on Hartree–Fock's levels, and its rate at kT = 3 eV is 52% above theirs."}, "in_ωB97M-V": {"dipole_moment_D": 0.92, "mean_polarisability_Å³": 12.4}, "atoms_in_ωB97X-D3(BJ)_Å": "Re 0.000 0.000 0.000; Cl -1.042 1.210 -1.580; Cl -1.742 -0.023 1.418; Cl 2.071 -0.885 0.122", "run_times": ["ωB97X-D3(BJ) relaxations of a neutral species, with its vibrations, and its single points in four functionals and with spin–orbit coupling, and its ions at that structure, its Hartree–Fock orbitals and its dipole in small fields, in PySCF (4 atoms): 946 s on 4 vCPUs (AMD EPYC).", "ωB97X-D3(BJ) single points of a neutral and its cation, with the neutral's Hartree–Fock orbitals and G0W0 levels, in PySCF (4 atoms): 85 s on 4 vCPUs (AMD EPYC)."]}